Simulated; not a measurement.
{"formula": "HfNTe", "space_group": "Pmmn", "property": "plasma frequency and Fermi velocity", "method": {"name": "r²SCAN+rVV10", "program": "The DFT code and BoltzTraP2 26.3.1", "known_error": "In our tests on 28 metals, its plasma frequencies missed the measured ones by 13% in the median and were mostly too high, most of all in the magnets Fe and FeSn, at 1.7 and 2.6 times the measured."}, "notes": ["BoltzTraP2 interpolated the bands from 1680 irreducible k-points. The sums over the Fermi surface are at 300 K, without spin–orbit coupling. The plasma frequency is Drude's, unscreened. All electrons are taken to have one mean free path λ, which isn't calculated. Correlations that make electrons heavier are left out."], "values": {"plasma_frequency_eV": 4.66, "rms_fermi_velocity_1e5_m_per_s": 8.4, "resistivity_times_mean_free_path_1e-16_ohm_m2": 21.4, "lowest_plasma_frequency_eV": 0.32, "highest_plasma_frequency_eV": 7.06, "resistivity_times_mean_free_path_along_best_axis_1e-16_ohm_m2": 11.2, "resistivity_times_mean_free_path_along_worst_axis_1e-16_ohm_m2": null}, "structure": {"origin_choice": 2, "cell": {"a": 3.395, "b": 4.097, "c": 10.091}, "sites": [["Hf", "2a", 0.25, 0.25, 0.0878], ["N", "2b", 0.25, 0.75, 0.0327], ["Te", "2b", 0.25, 0.75, 0.6654]], "relaxed_in": "r²SCAN+rVV10", "starting_structure": "a calculated one from the Alexandria database"}, "ground_state": {"method": "r²SCAN+rVV10", "program": "dft", "energy_above_hull_meV_per_atom": 90, "magnetic_order": "none"}, "notes_on_the_results": {"notes": ["The plasma frequency is 7.06 eV along a, 3.91 along b and 0.32 along c, with a root mean square of 4.66. On their own k-mesh, these sums have 0.28 states per eV and atom at the Fermi level.", "The resistivity times λ is 11.2 × 10⁻¹⁶ Ω m² along a, 19.6 along b and 2600 along c, with a harmonic mean of 21.4. A product of over 999 isn't given as a value, since it is only rough, and the k-mesh's noise can make it far too low."]}, "run_times": {"this_property": ["r²SCAN+rVV10 single point with band energies (6 atoms, 324 k-points, bands at 110 k-points): 16 s on 4 vCPUs (AMD EPYC).", "r²SCAN+rVV10 single point with band energies, 6 runs (6 atoms, 324 k-points): from 6 s (bands at 320 k-points) to 20 s (bands at 1,680 k-points) on 16 vCPUs (AMD EPYC), summing to 66 s.", "BoltzTraP2, band interpolation and Boltzmann transport, 4 runs (6 atoms, 4 bands): from 6 s (110 irreducible k-points) to 24 s (1,680 irreducible k-points) on 4 vCPUs (AMD EPYC), summing to 43 s.", "Together these used 22 vCPU-minutes."]}}